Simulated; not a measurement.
{"formula": "YScMn2Si2C", "space_group": "Cm", "property": "magnetocrystalline anisotropy and orbital moments", "method": {"name": "r²SCAN with spin–orbit coupling, in the projected form, by second variation, summed by tetrahedra, without the spins' canting", "program": "dft", "known_error": "On 20 ferromagnetic metals in our tests, given their measured structures and orders, it had the measured easy direction for 16 and the anisotropy constant within a factor of two for 10, but another order can reverse its sign. r²SCAN has no unique form for spins that can tilt. On 60 random magnets with small cells, in the DFT code but with smearing, older PAW data and coarser k-meshes, the spin–orbit part in its multicollinear form, which we trust less, differed from the projected form's by a median of 21%, and had the other sign for 6."}, "notes": ["The anisotropy is for 0 K, and includes the dipolar energy. We haven't tested the orbital moments against measurements.", "The remaining notes are on the crystal's structure and ground state.", "r²SCAN can give a metal moments that are too large, or that the real one lacks, and can choose the wrong order."], "values": {"anisotropy_constant_MJ_per_m3": 0.15, "anisotropy_energy_meV_per_magnetic_atom": 0.052, "easy_axis": "b", "hard_axis": "[1 0 0.57]", "direction_is_clear_of_the_k_point_error": true, "orbital_moments_μB": {"spins along b": {"Mn1": 0.008, "Mn2": 0.007}, "spins along [0.20 0 1]": {"Mn1": 0.008, "Mn2": 0.006}}}, "structure": {"cell": {"a": 10.676, "b": 3.74, "c": 6.838, "beta": 127.47}, "sites": [["Y", "2a", 0, 0, 0], ["Sc", "2a", 0.1344, 0, 0.5754], ["Mn", "2a", 0.3677, 0, 0.2065], ["Mn", "2a", 0.7721, 0, 0.3793], ["Si", "2a", 0.4288, 0, 0.611], ["Si", "2a", 0.7074, 0, 0.9615], ["C", "2a", 0.574, 0, 0.306]], "relaxed_in": "r²SCAN", "starting_structure": "a calculated one from the Open Quantum Materials Database"}, "ground_state": {"method": "r²SCAN", "program": "dft", "energy_above_hull_meV_per_atom": 17, "magnetic_order": "ferrimagnetic"}, "notes_on_the_results": {"notes": ["In the calculated order, spins are opposed in all of the Mn1–Mn2 pairs at 2.72 Å and in all at 3.72 Å. An element's sites are numbered as they come in the structure. The real crystal's pattern can be another.", "Spin–orbit coupling is added to the collinear state by second variation. In r²SCAN the spin moments within atomic spheres are Mn1 2.30, Mn2 −2.22, Si2 −0.03 μB.", "The easiest direction is b. Spins along [0.20 0 1] cost 0.052 meV per magnetic atom more, and along [1 0 0.57], the hardest, 0.133. The barrier between the first two is K = 0.154 MJ/m³, to within about 0.051 from the k-points and how they are summed.", "In meV per magnetic atom, the energy along [0.20 0 1] less that along b is made of +0.041 from spin–orbit coupling in second variation with smearing, +0.005 from removing the smearing and +0.006 from the dipolar fields between the atoms (without a sample's shape). Half the change in each element's spin–orbit energy is Y −0.001, Sc −0.001, Mn +0.041, Si +0.002, C −0.001. That splits what two elements cause together equally between them, and would add up to the first part if second order were exact.", "Orbital moments are means over a site's atoms, projected on orthogonalised (Löwdin) atomic orbitals, in second variation, and positive where parallel to the atom's spin.", "The dipolar part is summed over the spin density of the run without spin–orbit coupling. It leaves out each atom's field on itself, taking an atom to be all the points that lie nearest to it. With touching spheres as the atoms, it would be +0.009 meV per magnetic atom, in place of +0.006.", "In its projected form, r²SCAN sees the spin density only along the direction that is being tested, so a tilt of the spins away from that direction has no exchange field. Symmetry lets the spins cant when they lie along some of these directions. The projected form leaves out the energy of that canting, which can exceed the whole anisotropy, and reverse its sign.", "The finest k-mesh has 2,880 points. The directions' energies are summed on it by tetrahedra, which have no smearing but converge more slowly with the k-mesh. The density, the spin and orbital moments and the elements' shares have a Gaussian smearing of 0.1 eV. The PAW data and the cutoff, of 528 eV, are the defaults of the DFT code."]}, "run_times": {"this_property": ["r²SCAN single point (7 atoms, 360 k-points, spin-polarised): 32 s on 4 vCPUs (Intel Xeon).", "NumPy and SciPy, dipolar sum over the spin density: 3 s on 4 vCPUs (Intel Xeon).", "r²SCAN single point with force-theorem magnetic anisotropy, continued from the converged state (7 atoms, 360 k-points, 2,880-point k-mesh for the non-self-consistent bands, spin-polarised): 5.9 min on 4 vCPUs (Intel Xeon).", "Together these used 26 vCPU-minutes."]}}